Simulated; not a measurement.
{"formula": "Sr2Ru5B4", "space_group": "Fmmm", "property": "relaxed structure and formation energy", "method": {"name": "r²SCAN", "program": "dft", "known_error": "On alloys and other crystals with few anions or none in our tests, it missed measured formation enthalpies by 0.05 eV per atom and volumes by 1.5% on average. Its competing phases and elements may have used any of our builds. Put on one zero, their energies agreed within 0.13 meV per atom in nine of ten, but about one magnetic run in fifty ended in another state."}, "notes": ["A learned potential took the relaxation's first steps, and DFT finished it. No distortion of lower symmetry was looked for, except any that an order of spins or orbitals brings, so the crystal may be unstable against one.", "The hull is built from a list of measured and predicted phases of these elements, in the same method. Most of those were relaxed by a learned potential and then loosely by DFT, which in a few left the potential's cell as it was.", "In our tests the cohesive energies of 22 transition metals missed by 0.4 eV per atom on average, and a compound carries its elements' errors in proportion.", "The states at the Fermi level are averaged over about 0.1 eV.", "A label such as Ru1 counts that element's sites, in the structure's order.", "Our list of phases has no other structure of this formula, so none was compared.", "The calculation leaves out spin–orbit coupling, which is strong on Ru, and can change or remove the moments, and with them the order and any gap.", "r²SCAN can give a metal moments that are too large, or that the real one lacks, and can choose the wrong order."], "structure": {"cell": {"a": 5.543, "b": 10.185, "c": 11.284}, "sites": [["Sr", "8i", 0, 0, 0.3543], ["Ru", "4a", 0, 0, 0], ["Ru", "8e", 0.25, 0.25, 0], ["Ru", "8f", 0.25, 0.25, 0.25], ["B", "16m", 0, 0.1662, 0.1306]], "relaxed_in": "r²SCAN", "before_relaxation": {"source": "a calculated one from the Alexandria database", "space_group": "Fmmm", "cell": {"a": 5.628, "b": 10.144, "c": 11.356}, "sites": [["Sr", "8i", 0, 0, 0.3553], ["Ru", "4a", 0, 0, 0], ["Ru", "8e", 0.25, 0.25, 0], ["Ru", "8f", 0.25, 0.25, 0.25], ["B", "16m", 0, 0.1692, 0.1289]]}}, "values": {"formation_energy_eV_per_atom": -0.274, "energy_above_hull_meV_per_atom": 94, "cohesive_energy_eV_per_atom": 5.71, "band_gap_eV": 0.0, "states_at_fermi_level_per_eV_per_atom": 0.55, "unenhanced_sommerfeld_coefficient_mJ_per_K2_per_mol_of_atoms": 1.3, "density_g_per_cm3": 7.55, "volume_Å3_per_atom": 14.48, "magnetic_order": "antiferromagnetic", "kind_of_order_is_decided_in_this_method": true, "net_moment_μB_per_formula_unit": 0.0, "dimensions_of_bonding": 3, "is_polar": false, "nearest_neighbours_Å": {"Ru–B": 2.11, "Sr–B": 3.04}, "neighbours": {"Sr": "8 B (2 at 3.04, 4 at 3.25 and 2 at 3.40 Å), 10 Ru (4 at 3.13, 2 at 3.22 and 4 at 3.33 Å) and 3 Sr (1 at 3.29 and 2 at 3.64 Å)", "Ru1": "4 B at 2.24 Å, 4 Ru at 2.90 Å and 4 Sr at 3.22 Å", "Ru2": "4 B at 2.20 Å, 6 Ru (2 at 2.77, 2 at 2.82 and 2 at 2.90 Å) and 4 Sr at 3.33 Å", "Ru3": "4 B at 2.11 Å, 4 Ru (2 at 2.77 and 2 at 2.82 Å) and 4 Sr at 3.13 Å", "B": "5 Ru (2 at 2.11, 2 at 2.20 and 1 at 2.24 Å) and 3 Sr (1 at 3.04 and 2 at 3.25 Å)"}, "lowest_mixture_of_other_formulas": [{"formula": "SrRu2B2", "space_group": "I4/mmm", "share_of_atoms": 0.909, "formation_energy_eV_per_atom": -0.405, "structure_is_from": "Alexandria"}, {"formula": "Ru", "share_of_atoms": 0.091}], "energy_above_that_mixture_meV_per_atom": 94}, "notes_on_the_results": {"notes": ["The formation energy is relative to fcc Sr (ferromagnetic in r²SCAN, unlike the real metal; the moments lower that metal by about 8 meV per Sr atom), hcp Ru and α-rhombohedral B."]}, "run_times": {"relaxation_and_ground_state": ["The learned potential PET-MAD, first guess at the structure, which DFT may not use (11 atoms): 12 s on 4 vCPUs (Intel Xeon).", "r²SCAN single point, 4 runs (11 atoms): from 8 s (240 k-points, light settings) to 18 s (256 k-points, spin-polarised, light settings) on 4 vCPUs (AMD EPYC), summing to 52 s.", "r²SCAN single point, 11 runs (spin-polarised): from 8 s (11 atoms, 240 k-points, light settings) to 39 s (22 atoms, 128 k-points, light settings) on 16 vCPUs, summing to 3.4 min.", "r²SCAN relaxation, 6 runs (spin-polarised): from 18 s (11 atoms, 256 k-points, 7 steps) to 78 s (22 atoms, 320 k-points, 6 steps) on 16 vCPUs, summing to 4.4 min.", "r²SCAN single point with band energies (22 atoms, 320 k-points, bands at 160 k-points, spin-polarised): 99 s on 16 vCPUs (Intel Xeon).", "Together these used 2.6 vCPU-hours."]}}